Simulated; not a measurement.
{"formula": "Mg3NiPt2", "space_group": "Cmmm", "property": "electric field gradients and quadrupole couplings", "method": {"name": "r²SCAN", "program": "our DFT code", "known_error": "These runs use's own PAW data, which differ from the ground state's."}, "notes": ["The gradients are for atoms at rest. Vzz is the tensor's principal value of largest size. A coupling is the size of eQVzz/h, for the isotope's tabulated quadrupole moment Q (Stone, IAEA, INDC(NDS)-0833, 2021). A site's number counts its element's sites in the structure's order.", "Spin–orbit coupling is left out, which can move the gradients at and beside Pt. In our tests it moved some heavy elements' by next to nothing, and Bi's in Bi₂Se₃ by over half.", "We haven't compared a gradient at Pt with measurement, so the known error doesn't cover it."], "caution": "Some of these results are doubtful; see the notes after them.", "values": {"sites": {"Mg1": {"Vzz_1e21_V_per_m2": 0.98, "asymmetry": 0.29, "isotope": "25Mg", "quadrupole_coupling_size_MHz": 4.7, "highest_NQR_line_MHz": 1.39}, "Mg2": {"Vzz_1e21_V_per_m2": 0.64, "asymmetry": 0.87, "isotope": "25Mg", "quadrupole_coupling_size_MHz": 3.07, "highest_NQR_line_MHz": 0.829}, "Ni": {"Vzz_1e21_V_per_m2": 1.97, "asymmetry": 0.06, "isotope": "61Ni", "quadrupole_coupling_size_MHz": 7.74, "highest_NQR_line_MHz": 3.87}, "Pt": {"Vzz_1e21_V_per_m2": 17.5, "asymmetry": 0.03, "Vzz_axis": "along c"}}}, "structure": {"cell": {"a": 4.153, "b": 12.472, "c": 3.46}, "sites": [["Mg", "2a", 0, 0, 0], ["Mg", "4i", 0, 0.3348, 0], ["Ni", "2c", 0.5, 0, 0.5], ["Pt", "4j", 0, 0.1633, 0.5]], "relaxed_in": "r²SCAN", "starting_structure": "a calculated one from the Alexandria database"}, "ground_state": {"method": "r²SCAN", "program": "our DFT code", "energy_above_hull_meV_per_atom": 39, "magnetic_order": "none"}, "notes_on_the_results": {"notes": ["By Löwdin's projections in our DFT code, Pt's d orbitals hold 9.44 electrons, and dxy + dx²−y² − (dxz + dyz)/2 − dz² is −0.05, with z along the axis of Vzz. These counts move charge from anions to cations, so they compare only between sites with like neighbours, and to about 0.03 electron. A positive imbalance makes Vzz more positive, but uneven p orbitals, which aren't counted, often outweigh it.", "The gradient at Pt is what is left of large parts that cancel.", "The gradient at Ni is less sure than the known error says. In our repeats of gradients over 0.3 × 10²¹ V/m² that passed our other checks, our DFT code's and VASP's sizes differed by over a quarter at 17 of 48 sites of Ni, against 4% of the sites of most other elements.", "At Mg1, Mg2 and Ni, a coarser mesh of k-points may change the gradient by up to a quarter, or by 0.04 × 10²¹ V/m² where it is small.", "Where the asymmetry is near 1, Vzz's sign and axis say little."]}, "run_times": {"this_property": ["Our DFT code, r²SCAN single point with electric field gradients (6 atoms, 4,500 k-points): 2.5 min on 4 vCPUs (Intel Xeon).", "Our DFT code, r²SCAN single point with electric field gradients on a coarser k-mesh as a check (6 atoms, 1,950 k-points): 45 s on 4 vCPUs (Intel Xeon).", "Our DFT code, r²SCAN single point (6 atoms, 972 k-points): 23 s on 4 vCPUs (AMD EPYC).", "Together these used 14 vCPU-minutes."]}}